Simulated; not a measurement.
{"material": "amorphous SiO₂/largely crystalline HfO₂ with an oxide layer of 75% Li and 25% Pb", "family": "dipole layers between amorphous silica and largely crystalline hafnia", "design": {"dopant": "Li", "codopant": "Pb", "share": 25}, "added_cations_1e14_per_cm2": {"Li": 5.44, "Pb": 1.81}, "method": "Learned potentials made this structure. NEP89 quenched the two films, and PET-MAD relaxed them, and then, with every mass set to 25 u, melted the middle of the stack at 5000 K, held it at 3200 K for 4.5 ps, cooled it to 1400 K in 9 ps and then to 100 K, and relaxed it. r²SCAN at 500 eV (PAW, Γ point, dipole correction) then relaxed it for up to 12 steps, towards 0.12 eV/Å. Atoms tagged 0 stayed where the potentials put them, and those tagged 2 moved as one body. The undoped stacks' and crystalline oxides' values were calculated beforehand in the DFT code, with the same PAW files. A threshold shift is the vacuum step of a blank, which is the same stack with a layer of HfO₂, less this stack's.", "check_against_measurements": "This method missed its check: for six elements, differences between mean shifts were 0.32 V off, where 0.25 was allowed and predicting no change gives 0.44. That supports a large change's direction, and not its size. The other quantities are unchecked. No measured shift was compared for Li. No measured shift was compared for Pb.", "limits": "There is no silicon channel, gate metal or fixed charge, and the layer was put at the interface by hand. The potentials have no explicit long-range electrostatics. PET-MAD's energies favour large dipoles more than r²SCAN's do, so it probably exaggerates differences between layers. The slab's free faces can set its gap. The melt's height is fixed by an assumed volume for each oxide, which the added thickness mostly repeats.", "note": "This is one small glass. Its step scatters from glass to glass by 0.6 to 1.2 V, depending on the layer, so only the mean of many is a prediction. A state's shares are as the DFT code divides it among the atoms, and another division would give other shares.", "zero_of_the_shifts": "The blank only adds HfO₂ to HfO₂, which should shift nothing, yet its vacuum step lies 0.26 ± 0.05 V from that of the stack with no layer, for an unknown cause. So the zero of these shifts is unsure by about that much, and those from the blank were mostly more negative than the measured ones.", "threshold_shift_of_all_cells_V": {"mean": -0.996, "standard_error": 0.079, "cells": 126, "mean_from_the_stack_with_no_layer": -0.726}, "r2SCAN": {"vacuum_step_hafnia_less_silica_eV": 0.627, "slab_gap_eV": 3.424, "highest_filled_state_shares": {"O": 0.83, "Si": 0.01, "Hf": 0.02, "Li": 0.01, "Pb": 0.13}, "lowest_empty_state_shares": {"O": 0.69, "Si": 0.25, "Hf": 0.0, "Li": 0.05, "Pb": 0.01}, "threshold_shift_V": -1.625, "largest_force_left_eV_per_angstrom": 0.089, "dopants": {"Li": {"effective_coordination_number": 2.9, "oxygen_bond_angstrom": 1.92, "share_of_its_oxygens_on_Si": 0.87, "share_of_its_oxygens_on_Hf": 0.27}, "Pb": {"effective_coordination_number": 3.54, "oxygen_bond_angstrom": 2.345, "share_of_its_oxygens_on_Si": 0.25, "share_of_its_oxygens_on_Hf": 0.75}}, "Si_O_Si_bridges": 44, "oxygens_on_one_Si": 8, "O_O_bonds": 0}, "structure_from_the_learned_potentials": {"cell_angstrom": [10.5, 10.5, 28.0], "elements": "O O Si Si Si Si O Si O O O Si O O O O O O O O Si Si Si Si O O O O O O O Si O O O O O O Si O Si O O O Si Si Si Si O O Si Si Si O O O Si O O O O O O Si Si Si O O O O O O Hf O O O Hf O Hf O O Hf Hf O Hf O O O O Hf O Hf Hf O O O O O O O O O O O O O O O O Hf O O Hf Hf O Hf O O O O Hf Hf Hf O Hf Hf Hf Hf O O O O O O Hf O O O O Hf Hf O O Hf Li Li Li Pb O O Pb Li O Li O O Li", "tags": "0100001111100111010100100100001000100110110110111110111110110001001100001121112222212221222111221122212121111112122221121212122112112221121121211111111111111", "positions_angstrom": [[1.488, 1.186, 6.932], [3.949, 1.235, 10.26], [5.208, 3.607, 6.276], [2.001, 6.512, 8.496], [0.108, 1.765, 7.626], [2.524, 10.424, 6.706], [0.018, 3.501, 11.216], [8.436, 0.802, 11.817], [4.354, 2.014, 12.914], [3.205, 10.268, 12.466], [7.781, 2.243, 11.638], [10.142, 4.735, 7.926], [2.964, 9.984, 8.224], [9.437, 8.376, 10.442], [4.685, 9.285, 9.866], [8.114, 0.119, 13.236], [0.076, 7.246, 5.132], [8.715, 7.504, 12.894], [6.92, 10.474, 6.144], [5.884, 9.364, 12.455], [5.449, 0.636, 6.478], [6.545, 5.991, 6.417], [5.521, 2.884, 13.69], [3.738, 6.014, 6.14], [5.057, 3.62, 7.892], [6.57, 3.781, 9.901], [7.717, 6.801, 5.661], [5.443, 2.107, 5.799], [2.614, 6.814, 5.308], [1.752, 9.341, 5.774], [2.467, 6.922, 9.977], [5.653, 4.68, 8.955], [9.348, 0.839, 7.117], [1.266, 7.563, 7.5], [6.766, 8.04, 10.268], [9.539, 5.99, 7.105], [3.376, 6.123, 7.726], [2.229, 3.212, 15.286], [9.621, 4.76, 10.789], [9.103, 8.836, 6.247], [5.439, 8.618, 11.174], [0.366, 1.738, 9.244], [10.342, 3.314, 7.146], [10.048, 0.936, 11.629], [7.118, 3.679, 11.414], [9.23, 7.217, 6.061], [3.384, 1.202, 11.841], [7.455, 0.563, 14.7], [4.645, 5.492, 9.895], [9.206, 4.553, 9.222], [0.506, 2.01, 10.867], [4.172, 0.146, 9.103], [3.59, 6.156, 10.977], [8.245, 4.8, 11.611], [10.391, 6.097, 11.186], [2.963, 5.268, 12.098], [9.891, 7.549, 11.835], [7.96, 9.428, 8.341], [1.948, 1.941, 11.572], [7.812, 10.433, 10.63], [6.523, 4.466, 5.85], [3.907, 4.44, 5.713], [3.986, 0.092, 5.958], [8.049, 9.022, 9.916], [1.427, 7.761, 5.884], [8.323, 10.082, 6.915], [6.011, 3.909, 12.528], [4.453, 7.392, 11.579], [5.176, 6.732, 5.95], [1.083, 5.178, 8.536], [6.45, 5.825, 8.068], [5.37, 0.556, 8.097], [7.278, 2.117, 18.83], [4.595, 2.07, 16.905], [7.432, 4.329, 21.046], [7.448, 8.704, 17.168], [5.724, 9.872, 17.25], [9.192, 5.713, 19.251], [7.433, 8.11, 22.425], [0.438, 6.863, 20.843], [3.933, 4.335, 21.055], [5.683, 5.445, 21.329], [3.931, 8.113, 22.43], [6.757, 2.019, 14.332], [5.683, 0.201, 21.337], [0.433, 4.334, 21.055], [9.182, 1.564, 22.817], [3.84, 5.204, 17.175], [2.182, 1.569, 22.825], [3.932, 2.865, 22.449], [5.683, 1.566, 22.815], [0.395, 7.114, 18.725], [7.306, 7.177, 18.587], [9.13, 3.039, 19.006], [2.183, 9.261, 22.862], [2.183, 4.013, 22.868], [0.569, 0.702, 17.114], [7.344, 0.647, 17.582], [9.179, 4.009, 22.867], [0.436, 9.588, 21.045], [3.925, 1.616, 20.862], [5.304, 8.088, 18.224], [2.181, 6.818, 22.808], [0.358, 8.648, 17.068], [7.431, 1.611, 20.86], [5.514, 3.146, 18.984], [2.186, 2.992, 18.396], [5.717, 5.799, 19.234], [7.64, 5.961, 17.096], [5.395, 3.845, 16.829], [3.732, 9.882, 16.67], [3.921, 6.864, 20.844], [9.09, 9.875, 17.504], [0.435, 8.111, 22.43], [5.685, 9.257, 22.857], [2.183, 0.207, 21.342], [7.433, 9.584, 21.038], [2.086, 5.692, 19.212], [7.352, 3.392, 17.14], [3.931, 9.588, 21.045], [2.047, 9.742, 17.586], [0.432, 2.864, 22.449], [3.9, 1.916, 18.776], [9.184, 6.814, 22.797], [0.414, 2.01, 18.682], [9.183, 5.445, 21.329], [2.182, 5.451, 21.334], [3.916, 6.62, 18.738], [5.409, 0.418, 19.125], [5.686, 4.011, 22.868], [4.988, 3.867, 14.846], [2.223, 0.487, 19.171], [5.681, 6.817, 22.795], [0.434, 1.616, 20.862], [7.433, 2.862, 22.445], [0.174, 5.853, 17.158], [9.399, 0.466, 19.18], [9.181, 9.254, 22.855], [8.792, 0.374, 15.604], [9.019, 4.578, 17.611], [9.184, 0.201, 21.338], [9.157, 8.224, 18.893], [7.431, 6.858, 20.841], [1.838, 4.577, 16.59], [5.499, 7.468, 8.881], [1.552, 6.11, 12.91], [4.737, 10.049, 13.728], [10.382, 7.27, 14.975], [0.028, 3.324, 16.862], [6.206, 10.143, 15.184], [0.464, 1.873, 15.064], [7.389, 8.686, 13.278], [1.602, 5.776, 14.922], [3.065, 4.37, 13.89], [2.329, 8.086, 18.632], [0.761, 7.932, 12.627], [2.177, 8.888, 12.086]]}, "structure_after_r2SCAN": {"cell_angstrom": [10.5, 10.5, 28.0], "elements": "O O Si Si Si Si O Si O O O Si O O O O O O O O Si Si Si Si O O O O O O O Si O O O O O O Si O Si O O O Si Si Si Si O O Si Si Si O O O Si O O O O O O Si Si Si O O O O O O Hf O O O Hf O Hf O O Hf Hf O Hf O O O O Hf O Hf Hf O O O O O O O O O O O O O O O O Hf O O Hf Hf O Hf O O O O Hf Hf Hf O Hf Hf Hf Hf O O O O O O Hf O O O O Hf Hf O O Hf Li Li Li Pb O O Pb Li O Li O O Li", "tags": "0100001111100111010100100100001000100110110110111110111110110001001100001121112222212221222111221122212121111112122221121212122112112221121121211111111111111", "positions_angstrom": [[1.488, 1.186, 6.932], [3.904, 1.309, 10.175], [5.208, 3.607, 6.276], [2.001, 6.512, 8.496], [0.108, 1.765, 7.626], [2.524, 10.424, 6.706], [-0.032, 3.531, 11.212], [8.244, 0.893, 11.795], [4.135, 2.295, 12.759], [3.286, 10.331, 12.33], [7.63, 2.338, 11.57], [10.142, 4.735, 7.926], [2.964, 9.984, 8.224], [9.408, 8.41, 10.327], [4.679, 9.313, 9.905], [7.746, 0.325, 13.198], [0.076, 7.246, 5.132], [8.88, 7.753, 12.88], [6.92, 10.474, 6.144], [5.867, 9.224, 12.527], [5.449, 0.636, 6.478], [6.545, 5.991, 6.417], [5.227, 3.26, 13.526], [3.738, 6.014, 6.14], [5.057, 3.62, 7.892], [6.662, 3.85, 9.83], [7.717, 6.801, 5.661], [5.443, 2.107, 5.799], [2.614, 6.814, 5.308], [1.752, 9.341, 5.774], [2.469, 6.948, 9.957], [5.653, 4.68, 8.955], [9.348, 0.839, 7.117], [1.266, 7.563, 7.5], [6.74, 8.024, 10.252], [9.539, 5.99, 7.105], [3.376, 6.123, 7.726], [1.647, 3.868, 15.25], [9.599, 4.814, 10.804], [9.103, 8.836, 6.247], [5.436, 8.587, 11.191], [0.278, 1.733, 9.242], [10.342, 3.314, 7.146], [9.859, 0.995, 11.629], [7.059, 3.807, 11.389], [9.23, 7.217, 6.061], [3.316, 1.294, 11.753], [7.012, 0.961, 14.572], [4.597, 5.436, 9.893], [9.208, 4.608, 9.231], [0.371, 2.011, 10.863], [4.172, 0.146, 9.103], [3.547, 6.131, 10.971], [8.232, 4.871, 11.65], [10.37, 6.159, 11.181], [2.829, 5.326, 12.095], [9.965, 7.683, 11.709], [7.96, 9.428, 8.341], [1.819, 1.863, 11.497], [7.692, 10.437, 10.63], [6.523, 4.466, 5.85], [3.907, 4.44, 5.713], [3.986, 0.092, 5.958], [7.992, 9.045, 9.904], [1.427, 7.761, 5.884], [8.323, 10.082, 6.915], [5.826, 4.174, 12.315], [4.42, 7.373, 11.526], [5.176, 6.732, 5.95], [1.083, 5.178, 8.536], [6.45, 5.825, 8.068], [5.37, 0.556, 8.097], [6.713, 2.854, 18.583], [3.957, 2.822, 16.715], [6.733, 5.167, 20.833], [6.758, 9.452, 17.062], [5.039, 10.638, 17.073], [8.497, 6.525, 19.001], [6.734, 8.948, 22.212], [-0.262, 7.701, 20.631], [3.233, 5.172, 20.843], [4.984, 6.283, 21.117], [3.232, 8.951, 22.218], [6.503, 2.461, 14.148], [4.984, 1.039, 21.125], [-0.266, 5.172, 20.843], [8.483, 2.402, 22.605], [3.267, 5.937, 16.971], [1.482, 2.407, 22.612], [3.233, 3.703, 22.236], [4.984, 2.404, 22.603], [-0.271, 7.911, 18.499], [6.611, 7.918, 18.413], [8.489, 3.892, 18.792], [1.484, 10.099, 22.649], [1.483, 4.851, 22.656], [-0.045, 1.529, 16.951], [6.676, 1.414, 17.289], [8.48, 4.847, 22.654], [-0.264, 10.426, 20.833], [3.226, 2.454, 20.65], [4.602, 8.87, 18.039], [1.482, 7.656, 22.596], [-0.303, 9.462, 17.012], [6.732, 2.449, 20.647], [4.93, 3.94, 18.72], [1.545, 3.819, 18.223], [5.023, 6.598, 19.053], [6.855, 6.669, 16.908], [4.838, 4.577, 16.637], [3.058, 10.622, 16.455], [3.221, 7.702, 20.632], [8.412, 10.582, 17.41], [-0.265, 8.949, 22.217], [4.986, 10.095, 22.644], [1.484, 1.045, 21.13], [6.734, 10.422, 20.826], [1.386, 6.479, 18.932], [6.78, 4.094, 16.869], [3.232, 10.426, 20.833], [1.406, 10.552, 17.434], [-0.267, 3.702, 22.237], [3.279, 2.744, 18.583], [8.485, 7.652, 22.584], [-0.237, 2.84, 18.494], [8.483, 6.283, 21.116], [1.483, 6.289, 21.121], [3.246, 7.414, 18.528], [4.74, 1.211, 18.916], [4.986, 4.849, 22.655], [4.617, 4.298, 14.588], [1.571, 1.323, 18.98], [4.982, 7.655, 22.583], [-0.265, 2.454, 20.65], [6.733, 3.7, 22.233], [-0.465, 6.675, 16.869], [8.628, 1.355, 18.98], [8.482, 10.092, 22.642], [8.322, 0.811, 15.482], [8.359, 5.396, 17.361], [8.485, 1.039, 21.126], [8.47, 8.996, 18.77], [6.732, 7.695, 20.629], [1.255, 5.313, 16.509], [5.424, 7.427, 8.911], [1.464, 6.348, 12.869], [4.596, 10.01, 13.633], [10.506, 8.205, 14.69], [-0.6, 4.126, 16.687], [5.663, 10.688, 15.011], [-0.192, 2.686, 14.95], [7.431, 8.811, 13.343], [1.277, 6.444, 14.782], [2.8, 4.578, 13.918], [1.685, 8.887, 18.46], [0.876, 8.172, 12.294], [2.416, 8.884, 11.726]]}, "run_times": ["melt and quench of 2 cells with the learned potential PET-MAD, 64 runs (157 atoms): 3,296 to 5,521 s each on 4 vCPUs (AMD EPYC, Intel Xeon).", "r²SCAN relaxation, 126 runs (157 atoms): 100 to 691 s each on 16 vCPUs (AMD EPYC, Intel Xeon).", "HSE06 single point, 4 runs (157 atoms): 333 to 671 s each on 16 vCPUs (AMD EPYC, Intel Xeon)."]}